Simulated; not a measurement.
{"title": "NH₂* + H* → NH₃(g), at two neighbouring top atoms (Ga–NH₂ and Ga–H) on otherwise H-covered GaN(0001), strained by +3.0% in its plane", "sort": "recombinative desorption", "process": "epitaxy on GaN from the vapour, or its doping, pretreatment or contamination", "equation": "NH₂* + H* → NH₃(g)", "surface": "H-covered GaN(0001), strained by +3.0% in its plane: the face that ends in Ga. Three top atoms in four bear H, except at the reacting site. The site is two neighbouring top atoms (Ga and Ga), of which the first bears NH₂ and the second H. In the equation, * marks a group on the surface.", "series": [{"series": "recombinative desorption, as the strain changes (reaction: NH₂* + H* → NH₃(g); crystal: GaN; face: (0001); cover of the other sites: H; at two neighbouring top atoms (Ga–NH₂ and Ga–H), with one top atom in four uncovered)", "what_changes": "the strain", "here": "strained by +3.0% in its plane"}, {"series": "recombinative desorption, as the reaction changes (crystal: GaN; face: (0001); cover of the other sites: H; site: two neighbouring top atoms; strain: strained by +3.0% in its plane)", "what_changes": "the reaction", "here": "NH₂* + H* → NH₃(g), at two neighbouring top atoms (Ga–NH₂ and Ga–H), with one top atom in four uncovered"}], "method": {"slab": "The slab has 8 atomic layers, and was built, before its strain, at the bulk's r²SCAN+rVV10 lattice constants. Its lowest two layers are held, as is the underside's ending of H on three dangling bonds in four and BF₃ on the fourth. The top's reconstruction and cover were chosen, and weren't tested against others. For this record DFT relaxed all but the 45 held atoms of the slab's 128 (Ga₄₈B₃N₄₉H₁₉F₉), in a periodic cell of 11.34 by 11.34 Å at 120° (1.11 nm²) that is 25 Å high.", "dft": "Plane-wave PAW DFT in our DFT code, with a cutoff of 570 eV (around which the plane waves fade out), a 2×2 mesh of k-points shifted from Γ by 0.5 and 0.5 of a step, Gaussian smearing of 0.02 eV and a dipole correction. Each gas is one molecule in a box, at the same cutoff. Structures were converged on r²SCAN+rVV10's own forces, to 0.03 eV/Å unless a doubt says otherwise, by our optimiser, in which a learned potential only chooses the next point. Each energy is then a single point with a search for lower electronic states, magnetic ones included. The values in HSE06-D3(BJ), rev-vdW-DF2 and RPBE are such single points on r²SCAN+rVV10's structures, and not those methods' own minima or saddles. RPBE has no dispersion term, so can put a state that dispersion binds, as it does a large adsorbed molecule, far too high.", "search": "Paths were searched with the potential PET-MAD (PET-MAD-S 1.6, learned from r²SCAN without spin), with D3(BJ) added. From 1 choice of reacting atoms it relaxed 95 poses with the bonds half made, tried to climb from 1 of them to saddles, and drove the bonds from 10 other starts, and found 11 paths, repeats included. One of the lowest paths was then tried in DFT. Each saddle has a negative curvature in DFT, and was followed down on both sides. A lower path, or another reaction altogether, may exist.", "zero_point_terms": "They are harmonic, from the vibrations of 11 atoms at and around the reacting bonds, with all the others held. Each is for r²SCAN+rVV10's own states, and needn't suit a method whose value is between others."}, "known_errors": ["This sort of step missed our check against measurements. Against 6 measured barriers to the desorption of H₂ from Si, Ge and diamond, and of HCl and HBr from Ge, with zero-point terms added and the lowest of our mechanisms for each, r²SCAN+rVV10 was off by 0.33 eV on average (15% of their mean size), and too high in 4. On the same structures the error was 0.34 eV (15%) in HSE06-D3(BJ), 0.43 eV (19%) in rev-vdW-DF2, 0.49 eV (21%) in RPBE. Of 8 differences over 0.3 eV between those cases, r²SCAN+rVV10 had the right sign in 8, and was off by 0.63 eV (39%) on average. Most of the references rest on desorption peaks with an assumed prefactor, and are uncertain by about 15%. The largest misses, on diamond, are each for one mechanism. ", "In 94 random steps of this kind, a second search with two to four times the tries found a path more than 0.1 eV lower, or one with no barrier, in 6, where barriers averaged 1.0 eV. Six slower ones hadn't ended, and neither search can find a mechanism that wasn't among its routes.", "On our structures, mostly of non-metals, VASP's single points repeated 133 of r²SCAN+rVV10's barriers to 0.008 eV on average (1% of their mean size), and 159 reaction energies to 0.012 eV (1%). A finer k-mesh moved such values by under 0.01 eV on average (under 1%), and by 0.17 eV at most.", "Energies are electronic ones, extrapolated to no smearing, with no zero-point, thermal or entropy terms and no spin–orbit coupling. They hold for this slab and coverage, and the slab's size wasn't varied for this case."], "doubts": ["Some of these results are doubtful; see the notes after them."], "reacting_bonds": {"site_and_mechanism": "the two groups join and leave", "bonds_to_form": ["N126–H125"], "bonds_to_break": ["Ga3–H125"], "bonds_free_to_break_or_stay": ["Ga6–N126"]}, "outcome": "One saddle was found on the path. The path's largest rise is from the surface before the step to the products apart.", "values": [{"quantity": "barrier", "definition": "The energy of the saddle less that of the surface before the step. The path itself starts 0.15 eV above the latter, and no barrier between those two was calculated.", "eV": {"r²SCAN+rVV10": 1.44, "HSE06-D3(BJ)": 1.5, "rev-vdW-DF2": 1.27, "RPBE": 1.24}, "agreement": "The slab's 3 methods with dispersion span 0.23 eV, or 16% of r²SCAN+rVV10's value.", "zero_point_term_to_add_eV": {"r²SCAN+rVV10": -0.09}}, {"quantity": "reverse barrier", "definition": "The energy of the saddle less that of the path's end.", "eV": {"r²SCAN+rVV10": 0.55, "HSE06-D3(BJ)": 0.63, "rev-vdW-DF2": 0.58, "RPBE": 0.59}, "agreement": "The slab's 3 methods with dispersion span 0.08 eV, or 15% of r²SCAN+rVV10's value.", "zero_point_term_to_add_eV": {"r²SCAN+rVV10": -0.18}}, {"quantity": "largest rise", "definition": "Each method's own largest rise from one state to a later one, between the reactants and the products, among the states that it calculated. In r²SCAN+rVV10 it's from the surface before the step to the products apart.", "eV": {"r²SCAN+rVV10": 2.74, "HSE06-D3(BJ)": 2.71, "rev-vdW-DF2": 2.31, "RPBE": 1.78}, "agreement": "The slab's 3 methods with dispersion span 0.43 eV, or 16% of r²SCAN+rVV10's value.", "zero_point_term_to_add_eV": {"r²SCAN+rVV10": -0.04}}, {"quantity": "reaction energy", "definition": "The energy of the products apart less that of the surface before the step. It's negative where the step releases energy. The surface after is the lowest of 2 relaxed forms.", "eV": {"r²SCAN+rVV10": 2.74, "HSE06-D3(BJ)": 2.71, "rev-vdW-DF2": 2.31, "RPBE": 1.78}, "agreement": "The slab's 3 methods with dispersion agree on the sign, and span 0.43 eV, or 16% of r²SCAN+rVV10's value. RPBE, without dispersion, has the same sign as r²SCAN+rVV10.", "zero_point_term_to_add_eV": {"r²SCAN+rVV10": -0.04}}, {"quantity": "reaction energy before anything leaves", "definition": "The energy of the path's end less that of the surface before the step.", "eV": {"r²SCAN+rVV10": 0.89, "HSE06-D3(BJ)": 0.87, "rev-vdW-DF2": 0.69, "RPBE": 0.65}, "agreement": "The slab's 3 methods with dispersion agree on the sign, and span 0.20 eV, or 22% of r²SCAN+rVV10's value. RPBE, without dispersion, has the same sign as r²SCAN+rVV10.", "zero_point_term_to_add_eV": {"r²SCAN+rVV10": 0.09}}, {"quantity": "desorption energy of what leaves", "definition": "The energy of the products apart less that of the path's end. It includes the surface's relaxation afterwards, and no barrier to it was searched for.", "eV": {"r²SCAN+rVV10": 1.85, "HSE06-D3(BJ)": 1.84, "rev-vdW-DF2": 1.61, "RPBE": 1.13}, "agreement": "The slab's 3 methods with dispersion agree on the sign, and span 0.24 eV, or 13% of r²SCAN+rVV10's value. RPBE, without dispersion, has the same sign as r²SCAN+rVV10.", "zero_point_term_to_add_eV": {"r²SCAN+rVV10": -0.13}}], "rate_constants": {"about": "log₁₀ of rates in s⁻¹ over one saddle at one site, by harmonic transition-state theory. Each takes its method's energies, and r²SCAN+rVV10's quantum vibrations of the atoms that the zero-point terms cover, with those under 50 cm⁻¹ raised to that. The spread is that of the methods with dispersion. It isn't the whole error, since tunnelling, other paths, anharmonic motion and the other atoms' entropy are left out. None is given where a barrier is too low for the theory, or from a molecule that the method binds by under 3kT. They haven't been checked against measurements, and aren't rates of growth or etching.", "tables": [{"of": "From the surface before the step over the saddle. The products lie above this saddle, so the whole step can be far slower.", "rates": [{"celsius": 700, "log10_per_second": {"r²SCAN+rVV10": 6.6, "HSE06-D3(BJ)": 6.3, "rev-vdW-DF2": 7.5, "RPBE": 7.6}, "spread_in_decades": 1.2}, {"celsius": 900, "log10_per_second": {"r²SCAN+rVV10": 7.8, "HSE06-D3(BJ)": 7.6, "rev-vdW-DF2": 8.6, "RPBE": 8.7}, "spread_in_decades": 1.0}, {"celsius": 1100, "log10_per_second": {"r²SCAN+rVV10": 8.7, "HSE06-D3(BJ)": 8.5, "rev-vdW-DF2": 9.3, "RPBE": 9.5}, "spread_in_decades": 0.8}]}, {"of": "Backwards from the path's end over the saddle. The molecule can desorb instead, so this doesn't rank gases by how readily they react.", "rates": [{"celsius": 700, "log10_per_second": {"r²SCAN+rVV10": 10.4, "HSE06-D3(BJ)": 9.9, "rev-vdW-DF2": 10.2, "RPBE": 10.1}, "spread_in_decades": 0.5}, {"celsius": 900, "log10_per_second": {"r²SCAN+rVV10": 10.7, "HSE06-D3(BJ)": 10.4, "rev-vdW-DF2": 10.6, "RPBE": 10.5}, "spread_in_decades": 0.3}, {"celsius": 1100, "log10_per_second": {"r²SCAN+rVV10": 11.0, "HSE06-D3(BJ)": 10.7, "rev-vdW-DF2": 10.9, "RPBE": 10.8}, "spread_in_decades": 0.3}]}]}, "states": {"about": "All of these are r²SCAN+rVV10's, unless a key names another method. An atom's number is its place in the cell, and a bonded neighbour is any atom within about 1.3 times the sum of the covalent radii, which at a saddle can be a mere contact. Energies count from the surface before the step, with any arriving gas far away. An imaginary wavenumber is from DFT's curvature along a direction that the optimiser's model gave, so its size is a lower limit. Stiff vibrations are the harmonic ones above 1300 cm⁻¹, of the atoms around the reacting bonds alone. A slab's gap and edges are those of the whole thin slab at its k-points, surface states and underside included, so they aren't the material's own. Those points omit Γ, so they can overstate even the slab's gap, and serve only to compare states. Where a molecule has no bound empty level, its LUMO is a state of its box. The dipole is the whole cell's, and is positive where its positive end is on top.", "in_order": [{"state": "the surface before the step", "is": "a minimum", "energy_eV": 0.0, "lengths_Å": {"N126–H125": 2.84, "Ga3–H125": 1.56, "Ga6–N126": 2.09}, "stiff_vibrations_per_cm": [1543, 1943, 3426, 3520], "bonded_neighbours_Å": {"Ga3": "H125 1.56, N15 2.00, N13 2.00, N17 2.01", "Ga6": "N16 1.95, N17 1.96, N20 2.05, N126 2.09", "H125": "Ga3 1.56", "N126": "H128 1.02, H127 1.02, Ga6 2.09, Ga1 2.10"}, "bader_charges_e": {"Ga3": 1.5, "Ga6": 1.65, "H125": -0.4, "N126": -1.29}, "gap_eV": {"r²SCAN+rVV10": 3.06, "HSE06-D3(BJ)": 3.91}, "band_edges_from_the_vacuum_eV": {"r²SCAN+rVV10": {"highest_filled": -6.81, "lowest_empty": -3.75}, "HSE06-D3(BJ)": {"highest_filled": -7.32, "lowest_empty": -3.41}}, "dipole_e_Å": 0.87}, {"state": "the path's start", "is": "a minimum", "energy_eV": 0.15, "lengths_Å": {"N126–H125": 3.06, "Ga3–H125": 1.54, "Ga6–N126": 1.85}, "other_bonds_since_the_reactants": "Ga1–N126 parted"}, {"state": "the saddle", "is": "a saddle", "energy_eV": 1.44, "lengths_Å": {"N126–H125": 1.45, "Ga3–H125": 1.8, "Ga6–N126": 1.93}, "angles_deg": {"Ga3–H125–N126": 140, "Ga6–N126–H125": 97}, "imaginary_wavenumber_per_cm": 1183, "stiff_vibrations_per_cm": [1552, 3465, 3561], "bonded_neighbours_Å": {"Ga3": "H125 1.80, N15 2.12, N13 2.13, N17 2.13", "Ga6": "N126 1.93, N17 1.94, N16 2.00, N20 2.00", "H125": "Ga3 1.80", "N126": "H128 1.02, H127 1.02, Ga6 1.93"}, "bader_charges_e": {"Ga3": 0.97, "Ga6": 1.68, "H125": 0.09, "N126": -1.2}, "gap_eV": {"r²SCAN+rVV10": 1.29, "HSE06-D3(BJ)": 1.87}, "dipole_e_Å": 0.87, "other_bonds_since_the_reactants": "Ga1–N126 parted"}, {"state": "the path's end", "is": "a minimum", "energy_eV": 0.89, "lengths_Å": {"N126–H125": 1.03, "Ga3–H125": 2.81, "Ga6–N126": 2.04}, "stiff_vibrations_per_cm": [1622, 1633, 3277, 3450, 3541], "bonded_neighbours_Å": {"Ga3": "N13 2.22, N15 2.22, N17 2.23", "Ga6": "N17 1.90, N20 1.97, N16 1.97, N126 2.04", "H125": "N126 1.03", "N126": "H128 1.02, H127 1.02, H125 1.03, Ga6 2.04"}, "bader_charges_e": {"Ga3": 0.63, "Ga6": 1.68, "H125": 0.43, "N126": -1.17}, "gap_eV": {"r²SCAN+rVV10": 1.09, "HSE06-D3(BJ)": 1.61}, "dipole_e_Å": 1.04, "other_bonds_since_the_reactants": "Ga1–N126 parted"}, {"state": "the surface after the step", "is": "a minimum", "bonded_neighbours_Å": {"Ga3": "N13 2.25, N17 2.26, N15 2.27", "Ga6": "N17 1.87, N16 1.93, N20 1.93"}, "bader_charges_e": {"Ga3": 0.65, "Ga6": 1.59}, "gap_eV": {"r²SCAN+rVV10": 0.99, "HSE06-D3(BJ)": 1.5}, "band_edges_from_the_vacuum_eV": {"r²SCAN+rVV10": {"highest_filled": -5.2, "lowest_empty": -4.21}, "HSE06-D3(BJ)": {"highest_filled": -5.38, "lowest_empty": -3.88}}, "dipole_e_Å": 0.58}, {"state": "the leaving gas", "is": "a molecule of NH₃", "lengths_Å": {"N126–H125": 1.01}, "stiff_vibrations_per_cm": [1669, 1670, 3474, 3592, 3593], "bonded_neighbours_Å": {"H125": "N126 1.01", "N126": "H127 1.01, H128 1.01, H125 1.01"}, "bader_charges_e": {"H125": 0.35, "N126": -1.05}, "homo_lumo_gap_eV": {"r²SCAN+rVV10": 6.23, "HSE06-D3(BJ)": 6.76}}]}, "structures": {"about": "Positions in Å of the reacting groups and the atoms that hold them, with the vacuum along +z. The slab is periodic in its plane, so two bonded atoms may be printed a cell apart. The minima and saddles are r²SCAN+rVV10's.", "the path's start": "Ga3 0.95 1.66 16.42; Ga6 3.74 3.23 16.36; N13 1.88 0.01 15.70; N15 -0.95 1.62 15.67; N16 4.75 1.64 15.64; N17 1.88 3.27 15.68; N20 4.72 4.89 15.70; H125 0.83 1.64 17.96; N126 3.66 2.79 18.15; H127 4.53 2.80 18.67; H128 2.96 3.26 18.71", "the saddle": "Ga3 0.99 1.66 16.61; Ga6 3.71 3.26 16.28; N13 1.88 -0.03 15.68; N15 -0.93 1.62 15.73; N16 4.72 1.64 15.68; N17 1.89 3.33 15.63; N20 4.73 4.89 15.71; H125 2.12 2.14 17.93; N126 3.33 2.91 18.14; H127 4.03 2.43 18.69; H128 2.99 3.70 18.68", "the path's end": "Ga3 0.97 1.64 16.78; Ga6 3.75 3.28 16.17; N13 1.89 -0.06 15.68; N15 -0.98 1.62 15.71; N16 4.72 1.64 15.68; N17 1.91 3.34 15.67; N20 4.74 4.91 15.69; H125 2.93 2.69 18.49; N126 3.78 3.20 18.21; H127 4.60 2.70 18.54; H128 3.77 4.11 18.67"}, "notes_on_the_results": {"doubts": ["As relaxed, the surface differs from the surface as it was built and described: it has gained 1 Ga–N bond.", "The search met a form of the surface 0.15 eV below the one that it began from, and energies count from the lower. A state that doesn't share that form may be too high by about as much."]}, "run_times": ["relaxations with the learned potential PET-MAD and D3(BJ) (128 atoms): 89 s on 8 vCPUs (Intel Xeon).", "search for the step's paths with the learned potential PET-MAD and D3(BJ) (128 atoms): 2,113 s on 16 vCPUs (AMD EPYC).", "r²SCAN+rVV10 relaxation in our DFT code, with the learned potential PET-MAD choosing the steps, 4 runs (124 to 128 atoms): 122 to 338 s each on 16 vCPUs (AMD EPYC, AMD EPYC 9755, Intel Xeon, Intel Xeon 6975P-C).", "r²SCAN+rVV10 single point in our DFT code, with a search for lower electronic states, 8 runs (124 to 128 atoms): 204 to 865 s each on 16 vCPUs (AMD EPYC 9755, Intel Xeon).", "r²SCAN+rVV10 search for saddles and their ends in our DFT code, with the learned potential PET-MAD choosing the steps (128 atoms): 2,404 s on 16 vCPUs (Intel Xeon).", "r²SCAN+rVV10 relaxation of a molecule in our DFT code, with the learned potential PET-MAD choosing the steps (4 atoms): 39 s on 8 vCPUs (Intel Xeon).", "r²SCAN+rVV10 single point of a molecule in our DFT code, with a search for lower electronic states (4 atoms): 50 s on 8 vCPUs (Intel Xeon).", "rev-vdW-DF2 single point of a molecule in our DFT code, with a search for lower electronic states (4 atoms): 31 s on 8 vCPUs (Intel Xeon).", "RPBE single point of a molecule in our DFT code, with a search for lower electronic states (4 atoms): 17 s on 8 vCPUs (Intel Xeon).", "HSE06-D3(BJ) single point of a molecule in our DFT code, with a search for lower electronic states (4 atoms): 32 s on 8 vCPUs (Intel Xeon).", "rev-vdW-DF2 single point in our DFT code, with a search for lower electronic states (128 atoms): 208 s on 16 vCPUs (AMD EPYC 9755).", "RPBE single point in our DFT code, with a search for lower electronic states (128 atoms): 171 s on 16 vCPUs (AMD EPYC 9755).", "HSE06-D3(BJ) single point in our DFT code, with a search for lower electronic states (128 atoms): 25 s on one H100.", "rev-vdW-DF2 single points on 3 structures in our DFT code, with a search for lower electronic states (128 atoms): 802 s on 16 vCPUs (Intel Xeon).", "RPBE single points on 3 structures in our DFT code, with a search for lower electronic states (128 atoms): 500 s on 16 vCPUs (Intel Xeon).", "HSE06-D3(BJ) single points on 3 structures in our DFT code, with a search for lower electronic states (128 atoms): 3,179 s on 16 vCPUs (AMD EPYC).", "r²SCAN+rVV10 force constants by finite differences in our DFT code, 4 runs (124 to 128 atoms): 1,014 to 2,077 s each on 16 vCPUs (AMD EPYC, Intel Xeon).", "r²SCAN+rVV10 force constants by finite differences in our DFT code (4 atoms): 48 s on 8 vCPUs (AMD EPYC)."]}